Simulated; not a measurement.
{"fragment": "Rh(CH2CHCH2)", "formula": "RhC3H5", "face": "MnP-type RhSi(011)", "about": "Part of a network of reactions for the thermal atomic layer deposition of RhSi on itself. The slab was cut from the crystal at rev-vdW-DF2's lattice (a = 5.570, b = 3.107, c = 6.393 Å), and is 7.0 Å thick, with its lowest 50% of atoms held and Si outermost. In rev-vdW-DF2 it had the lowest surface energy of 38 endings of 9 low-index faces that aren't polar, each in its smallest cell, at chemical potentials midway between those of the film's equilibria with its two neighbouring solids. In rev-vdW-DF2's tests of this slab with Cl, CO and an adatom, a finer k-mesh than the energies' moved an energy of adsorption by up to 0.02 eV (1.2%), and more held layers by 0.05 eV (3.8%), where the percentages are of those energies' mean size. The film is taken to be this form of the crystal, though it may grow in another, or be amorphous.", "method": "Plane-wave PAW DFT. rev-vdW-DF2 made the structures and vibrations, from starts that learned potentials proposed, and r²SCAN+rVV10, optB88-vdW and RPBE are single points on those structures. optB88-vdW is close kin to rev-vdW-DF2, so their agreement shows little, and RPBE has no dispersion, so it binds large fragments too weakly. A star marks what is adsorbed. Each fragment is alone in its cell on a clean face, where a film that grows is crowded and rough. Energies are electronic, with no zero-point energy unless they say so. The slab is Rh48Si48, with its lowest 48 atoms held, in a cell of 1.58 nm² by 25 Å, with a dipole correction. Its k-mesh is 2×2 shifted for structures and 2×2 shifted for energies, which are extrapolated from a Gaussian smearing of 0.2 eV. Each energy had a search for lower electronic states. rev-vdW-DF2's also tested for a magnet, and the other methods have spin only where it found one. Free molecules and solids were relaxed in rev-vdW-DF2 too, in cells and meshes of their own, and each method has one cutoff for them and the slab. Atoms count as bonded within 1.22 times the sum of their covalent radii plus 0.1 Å, and hollows of different stacking aren't told apart. Wavenumbers are with the slab held still, so by the reduced mass the stretch of a bond to one of its atoms is too low, by up to about half where that atom is much the lighter.", "search": "The learned potential PET-MAD relaxed 112 starts, which were made by docking it at random sites. It then tried 64 changes to the lowest. Another learned potential relaxed 144 more starts. DFT relaxed 5 of the proposed structures.", "known_errors": ["Against 9 binding energies of H, O and small molecules on Ru, Rh and Ir, derived from measurements, the mean absolute error was 0.33 eV (29% of the mean size) in rev-vdW-DF2, 0.49 (43%) in r²SCAN+rVV10, 0.33 (29%) in optB88-vdW and 0.29 (25%) in RPBE. In rev-vdW-DF2, all of them were too strong. RPBE's error is mostly that of NH₃ and two alkanes, which it binds too weakly or not at all. In rev-vdW-DF2, 7 differences between them of over 0.2 eV (0.61 on average) were 25% off, and 100% had the right sign. So rev-vdW-DF2 missed our pass mark (0.2 eV and 25%, with differences under 50% off and 85% right in sign). Trends between faces are barely tested. No measured case had a halogen, a precursor or a large ligand, or was on Mo or a compound.", "In all 26 whole reactions that were checked against tabulated enthalpies (of metal halides, carbonyls and RuO₄), all four methods put the way from the gaseous precursor to the film too far uphill, by a mean 1.6 to 1.9 eV a molecule (47% to 57% of the mean size). Their spread doesn't show this error, and how it's shared among the steps is unknown.", "A random 75 early fragments were searched again, about three times as hard and from another seed. In rev-vdW-DF2 that found a state over 0.1 eV lower (3% of a mean formation energy) in 6 of them, by at most 0.8 eV. The larger ones among them had had about 50 to 65 starts on PET-MAD, where later ones have 112."], "first_starts_that_became_something_else_on_PET-MAD": {"Rh* + CH2CHCH2*": 1}, "formation_energy_eV": {"reaction": "Rh(solid) + 3 CH4(g) → Rh(CH2CHCH2)* + 3.5 H2(g)", "rev-vdW-DF2": 2.09, "r²SCAN+rVV10": 2.29, "optB88-vdW": 2.06, "RPBE": 2.82, "range": "0.76 eV, 33% of their mean size (0.23 eV without RPBE)", "signs": "agree"}, "in_rev-vdW-DF2": {"bonded": "Rh to 4 Rh and 2 Si", "bonds_to_the_slab_Å": {"Rh1–Si(s)": [2.24, 2.45], "Rh1–Rh(s)": [2.78, 2.81, 2.96, 2.97]}, "own_bonds_Å": {"Rh1–C2": 2.18, "C2–H3": 1.09, "C2–H4": 1.09, "Rh1–C5": 2.14, "C2–C5": 1.42, "C5–H6": 1.09, "Rh1–C7": 2.17, "C5–C7": 1.42, "C7–H8": 1.09, "C7–H9": 1.09}, "bader_charge_e": -0.38, "bader_charges_e": {"Rh1": -0.29, "C2": -0.11, "H3": 0.04, "H4": 0.03, "C5": -0.06, "H6": 0.04, "C7": -0.11, "H8": 0.04, "H9": 0.04}, "work_function_eV": {"clean": 4.84, "with_it": 4.58}, "d_band_centre_of_the_bonded_atoms_when_clean_eV": -2.07, "largest_move_of_a_slab_atom_Å": 0.18, "wavenumbers_cm-1": "63 75 86 133 149 176 352 357 392 531 704 732 876 895 900 945 995 1182 1201 1374 1451 1468 3024 3028 3060 3113 3120", "poses_and_their_eV_above_it_on_the_structures_mesh": [["Rh to 4 Rh and 2 Si", 0.0], ["Rh to 4 Rh and 2 Si", 0.11], ["Rh to 2 Rh and 2 Si", 0.41]], "structure_Å": "Rh1 0.00 0.00 1.01; C2 0.32 1.26 2.75; H3 1.23 1.86 2.81; H4 -0.61 1.82 2.83; C5 0.36 -0.11 3.12; H6 1.30 -0.58 3.40; C7 -0.78 -0.91 2.82; H8 -1.78 -0.49 2.88; H9 -0.72 -2.00 2.93; Si(s) -0.09 0.09 -1.45; Rh(s) -2.39 -0.23 -0.74; Rh(s) 2.00 1.22 -0.80; Rh(s) -0.68 2.29 -0.46; Rh(s) -0.36 -2.25 -0.59; Si(s) 1.77 -1.08 0.16"}, "run_times": ["a search for a fragment's poses with the learned potential PET-MAD (105 atoms): 598 s on 16 vCPUs (AMD EPYC).", "relaxations with a learned potential, and not DFT (105 atoms): 29 s on one shared H100.", "rev-vdW-DF2 relaxation of a slab, 6 runs (96 to 105 atoms): 34 to 1,063 s each on 16 vCPUs (AMD EPYC, Intel Xeon).", "rev-vdW-DF2 single point on a slab, with a search for lower electronic states, 3 runs (96 to 105 atoms): 30 to 302 s each on 16 vCPUs (AMD EPYC).", "r²SCAN+rVV10 single point on a slab, with a search for lower electronic states, 2 runs (96 to 105 atoms): 138 to 493 s each on 16 vCPUs (AMD EPYC, Intel Xeon).", "optB88-vdW single point on a slab, with a search for lower electronic states, 2 runs (96 to 105 atoms): 26 to 113 s each on 16 vCPUs (AMD EPYC, Intel Xeon).", "RPBE single point on a slab, with a search for lower electronic states, 2 runs (96 to 105 atoms): 19 to 26 s each on 16 vCPUs (AMD EPYC).", "rev-vdW-DF2 force constants of an adsorbate by finite differences in the DFT code, 2 runs (105 atoms): 517 to 800 s each on 16 vCPUs (AMD EPYC, Intel Xeon)."]}